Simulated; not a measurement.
{"formula": "Ti2FeRu3Rh2B2", "space_group": "P2/m", "property": "relaxed structure and formation energy", "method": {"name": "r²SCAN", "program": "dft", "known_error": "On magnetic metals in our tests, it missed measured formation enthalpies by 0.08 eV per atom and volumes by 2% on average. Its competing phases and elements may have used any of our builds. Put on one zero, their energies agreed within 0.13 meV per atom in nine of ten, but about one magnetic run in fifty ended in another state."}, "notes": ["A learned potential took the relaxation's first steps, and DFT finished it. No distortion of lower symmetry was looked for, except any that an order of spins or orbitals brings, so the crystal may be unstable against one.", "The hull is built from a list of measured and predicted phases of these elements, in the same method. Most of those were relaxed by a learned potential and then loosely by DFT, which in a few left the potential's cell as it was.", "In our tests the cohesive energies of 22 transition metals missed by 0.4 eV per atom on average, and a compound carries its elements' errors in proportion.", "The states at the Fermi level are averaged over about 0.1 eV.", "A label such as Ti1 counts that element's sites, in the structure's order.", "Our list of phases has no other structure of this formula, so none was compared.", "The relaxed crystal is itself among the listed phases, one from the Materials Project.", "r²SCAN puts the magnetic metals Cr, Fe and Co too low in energy beside many of their compounds, so one that has been made can seem unstable, most of all where that element is among its competing phases. In our tests, the formation energies of CoSb, Co₂P, Zr₂Co, HfCo₂, FeGe, FeSi and Cr₃Si lay about 0.1 to 0.2 eV per atom above measured ones, but those of Pt's alloys with Cr or Fe (CrPt₃, FePt, FePt₃ and Fe₃Pt) lay about as far below.", "r²SCAN can give a metal moments that are too large, or that the real one lacks, and can choose the wrong order."], "values": {"formation_energy_eV_per_atom": -0.597, "energy_above_hull_meV_per_atom": 16, "cohesive_energy_eV_per_atom": 6.22, "band_gap_eV": 0.0, "states_at_fermi_level_per_eV_per_atom": 0.35, "unenhanced_sommerfeld_coefficient_mJ_per_K2_per_mol_of_atoms": 0.82, "density_g_per_cm3": 9.11, "volume_Å3_per_atom": 12.43, "magnetic_order": "ferrimagnetic", "kind_of_order_is_decided_in_this_method": true, "net_moment_μB_per_formula_unit": 0.33, "dimensions_of_bonding": 3, "is_polar": false, "nearest_neighbours_Å": {"Ru–B": 2.13, "Rh–B": 2.16, "Ti–B": 2.48, "Fe–Rh": 2.54, "Fe–Ru": 2.54}, "neighbours": {"Ti1 and Ti2": "3 B at 2.48 to 2.90 Å, 6 Ru at 2.71 to 2.91 Å, 4 Rh at 2.72 to 2.95 Å and 2 Ti at 2.99 Å", "Fe1": "8 Ru (4 at 2.54 and 4 at 2.56 Å) [cube]", "Fe2": "4 Rh at 2.54 Å and 4 Ru at 2.55 Å", "Ru1": "2 B at 2.13 Å (89° apart), 2 Fe at 2.56 Å, 2 Rh at 2.70 and 2.74 Å, 4 Ti (2 at 2.72 and 2 at 2.88 Å) and 4 Ru (1 at 2.91, 1 at 2.92 and 2 at 2.99 Å)", "Ru2": "2 B at 2.15 Å (88° apart), 2 Fe at 2.54 Å, 1 Rh at 2.68 Å, 4 Ti (2 at 2.71 and 2 at 2.87 Å) and 5 Ru at 2.77 to 2.99 Å", "Ru3": "2 B at 2.14 Å (89° apart), 2 Fe at 2.55 Å, 3 Rh (1 at 2.70, 1 at 2.90 and 1 at 2.92 Å), 4 Ti (2 at 2.75 and 2 at 2.91 Å) and 3 Ru (1 at 2.77 and 2 at 2.99 Å)", "Rh1": "4 B at 2.21 Å, 4 Ru (2 at 2.68 and 2 at 2.70 Å), 4 Ti at 2.72 Å and 2 Rh at 2.99 Å", "Rh2": "4 B at 2.21 Å, 4 Rh (2 at 2.67 and 2 at 2.99 Å), 2 Ru at 2.70 Å and 4 Ti at 2.77 Å", "Rh3": "2 B at 2.16 Å (88° apart), 2 Fe at 2.54 Å, 3 Rh (1 at 2.67 and 2 at 2.99 Å), 3 Ru (1 at 2.74, 1 at 2.90 and 1 at 2.92 Å) and 4 Ti (2 at 2.80 and 2 at 2.95 Å)", "B1": "2 Ru at 2.13 Å, 4 Rh (2 at 2.16 and 2 at 2.21 Å) and 3 Ti (1 at 2.55, 1 at 2.78 and 1 at 2.90 Å)", "B2": "4 Ru (2 at 2.14 and 2 at 2.15 Å), 2 Rh at 2.21 Å and 3 Ti (1 at 2.48 and 2 at 2.80 Å)"}, "shortest_distances_of_other_pairs_Å": {"Fe–Fe": 2.99, "Ti–Fe": 3.31}, "lowest_mixture_of_other_formulas": [{"formula": "Ti2FeRu4RhB2", "space_group": "P2/m", "share_of_atoms": 0.745, "formation_energy_eV_per_atom": -0.581, "structure_is_from": "the Materials Project"}, {"formula": "Ti2Rh6B", "space_group": "Fm-3m", "share_of_atoms": 0.159, "formation_energy_eV_per_atom": -0.731, "structure_is_from": "the Materials Project"}, {"formula": "TiB2", "space_group": "P6/mmm", "share_of_atoms": 0.047, "formation_energy_eV_per_atom": -1.115, "structure_is_from": "the Materials Project"}, {"formula": "Fe9Rh7", "space_group": "Pm-3m", "share_of_atoms": 0.045, "formation_energy_eV_per_atom": -0.226, "structure_is_by_analogy": true}, {"formula": "RuB", "space_group": "P-6m2", "share_of_atoms": 0.004, "formation_energy_eV_per_atom": -0.356, "structure_is_by_analogy": true}], "energy_above_that_mixture_meV_per_atom": 16}, "measured": ["Measured on Ti2FeRu3Rh2B2 (P4/mbm): saturation moment per atom 0.17 μB (5 K, at 7 T)."], "structure": {"cell": {"a": 9.077, "b": 2.991, "c": 9.158, "beta": 90.12}, "sites": [["Ti", "2m", 0.1774, 0, 0.6841], ["Ti", "2m", 0.3205, 0, 0.1731], ["Fe", "1a", 0, 0, 0], ["Fe", "1g", 0.5, 0, 0.5], ["Ru", "2n", 0.0733, 0.5, 0.2145], ["Ru", "2n", 0.2139, 0.5, 0.9277], ["Ru", "2n", 0.4296, 0.5, 0.7139], ["Rh", "1e", 0.5, 0.5, 0], ["Rh", "1f", 0, 0.5, 0.5], ["Rh", "2n", 0.2852, 0.5, 0.4285], ["B", "2m", 0.1239, 0, 0.3719], ["B", "2m", 0.3748, 0, 0.8724]], "relaxed_in": "r²SCAN", "before_relaxation": {"source": "a calculated one from the Materials Project", "space_group": "P2/m", "cell": {"a": 9.108, "b": 2.965, "c": 9.157, "beta": 90.17}, "sites": [["Ti", "2m", 0.1765, 0, 0.6821], ["Ti", "2m", 0.3218, 0, 0.1739], ["Fe", "1a", 0, 0, 0], ["Fe", "1g", 0.5, 0, 0.5], ["Ru", "2n", 0.0733, 0.5, 0.2132], ["Ru", "2n", 0.2128, 0.5, 0.9273], ["Ru", "2n", 0.428, 0.5, 0.7125], ["Rh", "1e", 0.5, 0.5, 0], ["Rh", "1f", 0, 0.5, 0.5], ["Rh", "2n", 0.2848, 0.5, 0.4275], ["B", "2m", 0.1241, 0, 0.3729], ["B", "2m", 0.3742, 0, 0.8735]]}}, "notes_on_the_results": {"notes": ["The formation energy is relative to ω-Ti (lower in r²SCAN than its usual form), ferromagnetic bcc Fe, hcp Ru, fcc Rh and α-rhombohedral B."]}, "run_times": {"relaxation_and_ground_state": ["The learned potential PET-OMat, first guess at the structure, which DFT may not use (20 atoms): 11 s on 4 vCPUs (Intel Xeon).", "r²SCAN single point, 20 runs: from 39 s (20 atoms, 40 k-points, spin-polarised) to 6.6 min (40 atoms, 108 k-points, spin-polarised, light settings) on 4 vCPUs, summing to 34 min.", "r²SCAN single point, 5 runs (spin-polarised): from 67 s to 94 s (both of those: 80 atoms, 54 k-points, light settings) on 16 vCPUs, summing to 6.6 min.", "r²SCAN single point (20 atoms, 216 k-points, spin-polarised, light settings): 3 s on one H100 GPU.", "r²SCAN relaxation (20 atoms, 144 k-points, spin-polarised, 5 steps): 76 s on 4 vCPUs (Intel Xeon 6975P-C).", "r²SCAN relaxation, 2 runs (spin-polarised, 4 steps): 25 s (20 atoms, 144 k-points) and 46 s (40 atoms, 72 k-points) on 16 vCPUs (AMD EPYC).", "r²SCAN single point with band energies (20 atoms, 352 k-points, bands at 257 k-points, spin-polarised): 5 s on one H100 GPU.", "Together these used 4.5 vCPU-hours and 8 s of an H100."]}}